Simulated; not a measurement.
{"formula": "Sb2(SO4)3", "space_group": "R-3", "property": "elastic stiffness", "method": {"name": "r²SCAN, from the stresses under strains of about 1% with the atoms relaxed, at 0 K", "program": "dft", "known_error": "In our tests of r²SCAN on semiconductors and insulators without moments, the bulk modulus was typically 6% from the measured one (167 crystals), and the shear modulus 4%, mostly too high (57)."}, "notes": ["The constants are the independent ones, in Voigt's notation, with x along a and y in the plane of a and b.", "The values leave out spin–orbit coupling.", "The remaining notes are on the crystal's structure and ground state.", "The gap in r²SCAN is typically 20 to 30% too narrow, by our tests.", "With spin–orbit coupling a gap in r²SCAN is usually too narrow, so it needn't be nearer the real one than the gap without."], "values": {"bulk_modulus_GPa": null, "shear_modulus_GPa": null, "young_modulus_GPa": null, "poisson_ratio": null, "elastically_stable": false, "elastic_constants_GPa": {"C11": 26.7, "C12": 25.2, "C13": 4.5, "C33": 15.6, "C44": 5.1, "C14": -2.9, "C15": -3.5}, "density_g_per_cm3": 3.3}, "structure": {"cell": {"a": 9.461, "c": 20.737}, "sites": [["Sb", "6c", 0, 0, 0.1294], ["Sb", "6c", 0, 0, 0.3618], ["S", "18f", 0.0092, 0.2602, 0.2504], ["O", "18f", 0.0109, 0.7612, 0.0858], ["O", "18f", -0.008, 0.1757, 0.187], ["O", "18f", 0.0355, 0.5217, 0.0687], ["O", "18f", 0.0713, 0.8744, 0.6996]], "relaxed_in": "r²SCAN", "starting_structure": "a calculated one from the Alexandria database"}, "ground_state": {"method": "r²SCAN", "program": "dft", "energy_above_hull_meV_per_atom": 21, "magnetic_order": "none"}, "notes_on_the_results": {"notes": ["The crystal is mechanically unstable, and has no moduli: a strain in the proportions ε₄ = −0.5, ε₅ = 0.4, ε₆ = 1 lowers its energy.", "The remaining notes are on the crystal's structure and ground state.", "The crystal lies 21 meV per atom above another structure of this formula, one from OQMD in space group P2_1/c."]}, "run_times": {"this_property": ["r²SCAN relaxation in a fixed cell for the elastic constants, 5 runs (34 atoms, 50 k-points): from 9 s (1 step) to 2.1 min (8 steps) on 16 vCPUs (Intel Xeon), summing to 6.6 min."]}}